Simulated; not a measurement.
{"formula": "FeRhAu", "space_group": "Cmcm", "property": "Mössbauer parameters", "of": {"nucleus": "197Au"}, "method": {"name": "r²SCAN", "program": "dft", "known_error": "Those of linear gold(I) were 11 to 38% too small, and those of square-planar gold(III) up to 1.9 mm/s off, most of all where the measured one is near zero. These runs use the DFT code's usual PAW data, as the ground state did."}, "notes": ["The hyperfine field rests on the calculated magnetic order, leaves out its orbital and dipolar parts, which can be as large, and isn't given as a value. It has hardly been tested at this nucleus, and may be several times off.", "Spin–orbit coupling is left out, which can move the gradients at and beside Au. In our tests it moved some heavy elements' by next to nothing, and Bi's in Bi₂Se₃ by over half.", "The gradients are those of the magnetic state, whose order, uneven filling of the orbitals or slight distortion can give a site a gradient or an asymmetry that the structure's symmetry forbids.", "The remaining notes are on the crystal's structure and ground state.", "r²SCAN puts the magnetic metals Cr, Fe and Co too low in energy beside many of their compounds, so one that has been made can seem unstable, most of all where that element is among its competing phases.", "The magnetic orders were compared without spin–orbit coupling, which is strong on Rh, and can change which is lowest.", "r²SCAN can give a metal moments that are too large, or that the real one lacks, and can choose the wrong order."], "values": {"sites": {"Au": {"isomer_shift_mm_per_s": null, "quadrupole_splitting_mm_per_s": 0.67, "Vzz_1e21_V_per_m2": 5.9, "asymmetry": 0.69, "Vzz_axis": "along b", "contact_hyperfine_field_T": null}}}, "structure": {"cell": {"a": 3.99, "b": 11.004, "c": 4.034}, "sites": [["Fe", "4c", 0, 0.2489, 0.25], ["Rh", "4c", 0, 0.6063, 0.25], ["Au", "4c", 0, 0.9126, 0.25]], "relaxed_in": "r²SCAN", "starting_structure": "a calculated one from the Alexandria database"}, "ground_state": {"method": "r²SCAN", "program": "dft", "energy_above_hull_meV_per_atom": 107, "magnetic_order": "ferromagnetic"}, "notes_on_the_results": {"notes": ["The parameters are for atoms at rest. Velocities are for the γ ray of 77.3 keV. The splitting has the sign of eQVzz, for the ground level's tabulated quadrupole moment Q of +547 mb (Stone, IAEA, INDC(NDS)-0833, 2021).", "At Au the isomer shift comes out as +2.08 mm/s.", "At Au the calculation gives a contact hyperfine field of −118.1 T, counted as positive along the crystal's net spin moment.", "By Löwdin's projections in the DFT code, Au's d orbitals hold 9.67 electrons, and dxy + dx²−y² − (dxz + dyz)/2 − dz² is −0.01, with z along the axis of Vzz. These counts move charge from anions to cations, so they compare only between sites with like neighbours, and to about 0.03 electron. A positive imbalance makes Vzz more positive, but uneven p orbitals, which aren't counted, often outweigh it.", "The isomer shift is against a source in Pt, from the density at the nucleus by a straight line that is fitted to the measured shifts of 12 sites. It misses those by nearly a fifth of their range, so the shift isn't given as a value."]}, "run_times": {"this_property": ["r²SCAN single point with electric field gradients (6 atoms, 4,500 k-points, spin-polarised): 1.7 min on 16 vCPUs (Intel Xeon).", "r²SCAN single point with electric field gradients on a coarser k-mesh as a check (6 atoms, 2,112 k-points, spin-polarised): 4.6 min on 4 vCPUs (Intel Xeon).", "r²SCAN single point (6 atoms, 1,120 k-points, spin-polarised): 31 s on 16 vCPUs (Intel Xeon).", "Together these used 53 vCPU-minutes."]}}